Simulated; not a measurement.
{"material": "amorphous SiO₂/largely crystalline HfO₂ with an oxide layer of 75% Ba and 25% Ti", "family": "dipole layers between amorphous silica and largely crystalline hafnia", "design": {"dopant": "Ba", "codopant": "Ti", "share": 25}, "added_cations_1e14_per_cm2": {"Ba": 5.44, "Ti": 1.81}, "method": "Learned potentials made this structure. NEP89 quenched the two films, and PET-MAD relaxed them, and then, with every mass set to 25 u, melted the middle of the stack at 5000 K, held it at 3200 K for 4.5 ps, cooled it to 1400 K in 9 ps and then to 100 K, and relaxed it. r²SCAN at 500 eV (PAW, Γ point, dipole correction) then relaxed it for up to 12 steps, towards 0.12 eV/Å. Atoms tagged 0 stayed where the potentials put them, and those tagged 2 moved as one body. The undoped stacks' and crystalline oxides' values were calculated beforehand in the DFT code, with the same PAW files. A threshold shift is the vacuum step of a blank, which is the same stack with a layer of HfO₂, less this stack's.", "check_against_measurements": "This method missed its check: for six elements, differences between mean shifts were 0.32 V off, where 0.25 was allowed and predicting no change gives 0.44. That supports a large change's direction, and not its size. The other quantities are unchecked. No measured shift was compared for Ba. Measured with Ti alone, in other stacks: about +0.25 V for 1 nm of its oxide (Maeng et al., Applied Physics Letters 96, 082905, 2010).", "limits": "There is no silicon channel, gate metal or fixed charge, and the layer was put at the interface by hand. The potentials have no explicit long-range electrostatics. PET-MAD's energies favour large dipoles more than r²SCAN's do, so it probably exaggerates differences between layers. The slab's free faces can set its gap. The melt's height is fixed by an assumed volume for each oxide, which the added thickness mostly repeats.", "note": "This is one small glass. Its step scatters from glass to glass by 0.6 to 1.2 V, depending on the layer, so only the mean of many is a prediction. A state's shares are as the DFT code divides it among the atoms, and another division would give other shares.", "zero_of_the_shifts": "The blank only adds HfO₂ to HfO₂, which should shift nothing, yet its vacuum step lies 0.26 ± 0.05 V from that of the stack with no layer, for an unknown cause. So the zero of these shifts is unsure by about that much, and those from the blank were mostly more negative than the measured ones.", "threshold_shift_of_all_cells_V": {"mean": -1.033, "standard_error": 0.081, "cells": 127, "mean_from_the_stack_with_no_layer": -0.768}, "r2SCAN": {"vacuum_step_hafnia_less_silica_eV": 0.157, "slab_gap_eV": 3.631, "highest_filled_state_shares": {"O": 0.95, "Si": 0.0, "Hf": 0.04, "Ba": 0.0, "Ti": 0.0}, "lowest_empty_state_shares": {"O": 0.24, "Si": 0.0, "Hf": 0.06, "Ba": 0.01, "Ti": 0.68}, "threshold_shift_V": -1.706, "largest_force_left_eV_per_angstrom": 0.118, "dopants": {"Ba": {"effective_coordination_number": 5.64, "oxygen_bond_angstrom": 2.706, "share_of_its_oxygens_on_Si": 0.6, "share_of_its_oxygens_on_Hf": 0.44}, "Ti": {"effective_coordination_number": 4.11, "oxygen_bond_angstrom": 1.839, "share_of_its_oxygens_on_Si": 0.0, "share_of_its_oxygens_on_Hf": 0.89}}, "Si_O_Si_bridges": 42, "oxygens_on_one_Si": 12, "O_O_bonds": 0}, "structure_from_the_learned_potentials": {"cell_angstrom": [10.5, 10.5, 30.0], "elements": "O O Si O O O O O O O Si O O O Si Si O O Si Si O O Si Si O O Si O Si Si O Si Si Si Si Si O Si Si O Si O Si O O O O O Si O O O O O O Si O O O O O O O Si O O Si O O O O O Hf O O Hf O O O O O Hf Hf Hf O Hf O O O O Hf O O O Hf O O Hf Hf O O O O O O O Hf O O O Hf Hf Hf O O O O O O O O Hf O O O Hf Hf Hf O Hf O Hf O O Hf O O O O Hf Hf Hf O O Ba Ba O O O O Ti O O O Ba O Ti Ba O O Ba Ba", "tags": "010111010010110100001001011111000111000000000101000011110111110111111000211212212211112222212211112211211212211121122121221121121222211211221221111111111111111111", "positions_angstrom": [[8.918, 8.432, 8.598], [0.644, 0.378, 11.221], [9.775, 1.052, 7.364], [9.973, 8.617, 11.072], [9.284, 6.367, 10.237], [5.686, 0.678, 11.463], [4.837, 8.443, 8.196], [9.68, 3.903, 15.672], [6.283, 1.078, 8.811], [0.777, 1.049, 6.776], [0.612, 7.81, 12.029], [5.702, 6.305, 5.767], [9.581, 2.447, 11.097], [5.069, 6.772, 10.236], [7.134, 6.383, 6.639], [2.212, 0.528, 10.708], [3.78, 4.45, 5.512], [2.109, 9.531, 5.652], [1.842, 8.138, 6.493], [5.511, 2.351, 8.166], [3.06, 4.841, 12.392], [2.535, 3.349, 7.466], [4.111, 5.93, 6.163], [8.419, 3.478, 10.659], [6.579, 3.515, 7.943], [7.252, 2.712, 14.875], [9.765, 0.954, 10.545], [1.639, 6.84, 11.185], [9.663, 5.587, 11.613], [8.801, 7.911, 10.136], [4.159, 5.885, 7.787], [8.142, 3.76, 7.665], [2.794, 3.078, 9.035], [1.312, 9.073, 16.919], [2.006, 5.181, 11.269], [8.752, 2.532, 15.379], [8.94, 2.442, 7.064], [2.239, 0.499, 6.35], [9.228, 8.556, 7.007], [8.087, 7.658, 6.237], [5.133, 6.892, 8.63], [8.111, 5.044, 6.64], [3.501, 2.99, 6.201], [4.367, 2.756, 9.234], [4.866, 2.257, 6.691], [8.22, 0.329, 10.752], [2.849, 6.98, 5.844], [7.312, 8.077, 10.837], [3.508, 9.333, 8.525], [3.264, 0.193, 7.631], [6.653, 6.576, 8.182], [2.259, 8.384, 8.062], [4.865, 8.815, 11.893], [0.458, 4.642, 11.536], [1.593, 7.463, 17.24], [4.607, 10.356, 12.368], [0.204, 7.961, 6.55], [2.383, 4.443, 9.831], [7.001, 2.697, 10.743], [5.969, 6.638, 12.782], [3.14, 0.632, 12.045], [1.062, 9.778, 18.409], [8.663, 4.085, 9.176], [6.792, 1.106, 10.399], [3.044, 9.808, 10.0], [8.371, 4.614, 11.826], [5.85, 7.541, 11.485], [2.072, 1.808, 9.733], [9.716, 1.542, 14.552], [9.102, 10.183, 6.755], [2.8, 1.732, 5.419], [9.939, 0.973, 8.984], [10.331, 8.056, 24.154], [5.308, 10.41, 20.941], [8.554, 0.114, 20.885], [6.83, 2.808, 24.157], [10.341, 2.005, 19.076], [1.583, 4.101, 24.529], [3.33, 1.333, 22.767], [5.181, 5.231, 20.896], [10.329, 9.307, 22.571], [3.331, 2.807, 24.155], [1.452, 6.154, 18.768], [10.238, 9.261, 20.25], [2.636, 9.661, 16.196], [10.391, 3.61, 20.557], [8.581, 1.662, 24.581], [3.33, 6.584, 22.769], [6.832, 6.583, 22.769], [8.579, 9.351, 24.529], [8.581, 5.471, 23.056], [6.933, 5.133, 18.833], [10.332, 6.585, 22.765], [1.58, 1.66, 24.579], [7.391, 8.742, 17.41], [8.792, 2.034, 17.039], [4.96, 2.675, 20.762], [8.373, 1.26, 18.984], [3.331, 8.057, 24.156], [5.08, 1.661, 24.58], [8.913, 9.703, 18.665], [8.614, 8.011, 20.847], [10.33, 1.334, 22.768], [7.305, 9.62, 15.724], [3.782, 2.979, 15.46], [5.081, 6.911, 24.581], [6.764, 3.846, 20.426], [6.83, 9.306, 22.572], [10.33, 4.058, 22.574], [1.627, 2.067, 17.193], [5.264, 6.243, 18.313], [8.538, 6.529, 19.442], [6.832, 8.056, 24.156], [1.539, 5.204, 20.786], [8.518, 2.709, 20.521], [5.076, 4.102, 24.529], [8.577, 4.103, 24.531], [1.859, 2.777, 20.29], [6.831, 1.334, 22.769], [6.621, 2.321, 18.927], [8.583, 6.91, 24.581], [5.08, 0.22, 23.056], [8.607, 5.155, 20.936], [6.643, 7.614, 19.384], [3.33, 4.057, 22.571], [1.834, 1.073, 19.092], [7.002, 9.248, 20.515], [1.579, 0.221, 23.054], [3.409, 6.147, 19.194], [5.08, 5.471, 23.057], [5.08, 9.351, 24.529], [8.579, 0.222, 23.056], [6.83, 4.056, 22.573], [8.55, 7.099, 17.453], [3.444, 4.202, 20.426], [1.579, 9.351, 24.527], [1.25, 0.054, 20.806], [10.208, 4.749, 18.829], [3.331, 9.305, 22.572], [10.331, 2.807, 24.157], [0.098, 3.27, 17.368], [1.58, 5.471, 23.057], [1.579, 6.911, 24.581], [1.591, 4.788, 17.108], [9.02, 9.771, 13.904], [5.357, 4.169, 13.182], [0.03, 9.13, 15.939], [9.975, 6.71, 12.766], [5.577, 7.825, 17.132], [3.992, 3.682, 18.49], [5.205, 1.203, 19.651], [4.468, 5.504, 16.552], [0.083, 7.362, 19.564], [4.696, 10.473, 13.946], [10.256, 6.531, 15.516], [6.569, 10.385, 18.721], [3.38, 4.049, 16.816], [5.596, 1.153, 16.134], [3.775, 0.852, 18.678], [1.171, 8.704, 13.19], [4.21, 7.94, 14.93], [1.893, 0.994, 14.612]]}, "structure_after_r2SCAN": {"cell_angstrom": [10.5, 10.5, 30.0], "elements": "O O Si O O O O O O O Si O O O Si Si O O Si Si O O Si Si O O Si O Si Si O Si Si Si Si Si O Si Si O Si O Si O O O O O Si O O O O O O Si O O O O O O O Si O O Si O O O O O Hf O O Hf O O O O O Hf Hf Hf O Hf O O O O Hf O O O Hf O O Hf Hf O O O O O O O Hf O O O Hf Hf Hf O O O O O O O O Hf O O O Hf Hf Hf O Hf O Hf O O Hf O O O O Hf Hf Hf O O Ba Ba O O O O Ti O O O Ba O Ti Ba O O Ba Ba", "tags": "010111010010110100001001011111000111000000000101000011110111110111111000211212212211112222212211112211211212211121122121221121121222211211221221111111111111111111", "positions_angstrom": [[8.918, 8.432, 8.598], [0.649, 0.418, 11.216], [9.775, 1.052, 7.364], [10.021, 8.651, 10.97], [9.37, 6.363, 10.145], [5.732, 0.685, 11.509], [4.837, 8.443, 8.196], [9.502, 3.395, 15.18], [6.283, 1.078, 8.811], [0.777, 1.049, 6.776], [0.732, 7.853, 11.834], [5.702, 6.305, 5.767], [9.589, 2.475, 11.08], [5.104, 6.694, 10.219], [7.134, 6.383, 6.639], [2.191, 0.551, 10.657], [3.78, 4.45, 5.512], [2.109, 9.531, 5.652], [1.842, 8.138, 6.493], [5.511, 2.351, 8.166], [3.074, 5.134, 12.428], [2.535, 3.349, 7.466], [4.111, 5.93, 6.163], [8.418, 3.498, 10.669], [6.579, 3.515, 7.943], [6.986, 2.44, 14.507], [9.755, 0.973, 10.554], [1.636, 6.846, 10.91], [9.766, 5.603, 11.522], [8.842, 7.89, 10.102], [4.159, 5.885, 7.787], [8.142, 3.76, 7.665], [2.794, 3.078, 9.035], [0.966, 8.635, 16.469], [2.067, 5.253, 11.222], [8.485, 2.092, 14.924], [8.94, 2.442, 7.064], [2.239, 0.499, 6.35], [9.228, 8.556, 7.007], [8.087, 7.658, 6.237], [5.133, 6.892, 8.63], [8.111, 5.044, 6.64], [3.501, 2.99, 6.201], [4.367, 2.756, 9.234], [4.866, 2.257, 6.691], [8.218, 0.344, 10.734], [2.849, 6.98, 5.844], [7.373, 8.031, 10.827], [3.508, 9.333, 8.525], [3.264, 0.193, 7.631], [6.653, 6.576, 8.182], [2.259, 8.384, 8.062], [4.893, 8.823, 11.613], [0.547, 4.644, 11.524], [1.281, 7.034, 16.784], [4.573, 10.297, 12.246], [0.204, 7.961, 6.55], [2.464, 4.434, 9.854], [7.004, 2.723, 10.739], [6.008, 6.706, 12.776], [3.196, 0.718, 11.912], [0.685, 9.347, 17.949], [8.663, 4.085, 9.176], [6.795, 1.13, 10.414], [2.978, 9.798, 9.971], [8.455, 4.671, 11.8], [5.875, 7.516, 11.431], [2.032, 1.812, 9.665], [9.31, 1.058, 14.019], [9.102, 10.183, 6.755], [2.8, 1.732, 5.419], [9.939, 0.973, 8.984], [10.1, 7.621, 23.673], [5.068, 9.965, 20.48], [8.319, -0.316, 20.417], [6.6, 2.373, 23.675], [10.09, 1.554, 18.604], [1.353, 3.666, 24.047], [3.1, 0.898, 22.286], [4.946, 4.809, 20.366], [10.098, 8.872, 22.089], [3.1, 2.372, 23.673], [1.182, 5.706, 18.316], [9.984, 8.809, 19.805], [2.291, 9.291, 15.838], [10.142, 3.17, 20.087], [8.35, 1.227, 24.1], [3.1, 6.149, 22.288], [6.601, 6.148, 22.287], [8.348, 8.916, 24.047], [8.35, 5.036, 22.575], [6.711, 4.671, 18.352], [10.101, 6.15, 22.284], [1.349, 1.225, 24.098], [7.037, 8.315, 16.99], [8.545, 1.579, 16.567], [4.716, 2.249, 20.311], [8.13, 0.806, 18.528], [3.1, 7.622, 23.674], [4.849, 1.226, 24.099], [8.587, 9.22, 18.245], [8.364, 7.567, 20.401], [10.099, 0.899, 22.287], [6.945, 9.304, 15.377], [3.546, 2.63, 15.007], [4.85, 6.476, 24.099], [6.537, 3.402, 19.954], [6.599, 8.871, 22.091], [10.099, 3.623, 22.093], [1.397, 1.637, 16.742], [5.022, 5.776, 17.91], [8.28, 6.098, 18.984], [6.601, 7.621, 23.674], [1.29, 4.762, 20.309], [8.283, 2.263, 20.046], [4.846, 3.666, 24.048], [8.346, 3.668, 24.049], [1.621, 2.345, 19.765], [6.6, 0.899, 22.288], [6.379, 1.871, 18.48], [8.352, 6.475, 24.1], [4.85, -0.215, 22.574], [8.365, 4.708, 20.454], [6.368, 7.147, 18.968], [3.1, 3.622, 22.089], [1.567, 0.603, 18.618], [6.768, 8.804, 20.053], [1.348, -0.214, 22.572], [3.135, 5.695, 18.697], [4.85, 5.036, 22.575], [4.849, 8.916, 24.048], [8.348, -0.213, 22.574], [6.599, 3.621, 22.091], [8.224, 6.67, 16.996], [3.197, 3.758, 19.95], [1.348, 8.916, 24.045], [1.023, -0.392, 20.335], [9.949, 4.312, 18.348], [3.1, 8.87, 22.09], [10.1, 2.372, 23.675], [-0.135, 2.809, 16.919], [1.349, 5.036, 22.575], [1.348, 6.476, 24.1], [1.333, 4.356, 16.653], [8.548, 9.284, 13.541], [5.267, 4.129, 13.39], [-0.286, 8.642, 15.447], [10.099, 6.78, 12.623], [5.261, 7.37, 16.728], [3.823, 3.276, 18.008], [4.947, 0.768, 19.227], [4.297, 5.058, 16.052], [-0.181, 6.921, 19.097], [4.502, 10.174, 13.812], [9.912, 6.011, 15.209], [6.284, 9.946, 18.27], [3.137, 3.677, 16.367], [5.343, 0.869, 15.884], [3.514, 0.424, 18.246], [1.515, 8.728, 12.857], [3.804, 7.639, 14.531], [1.576, 0.605, 14.224]]}, "run_times": ["melt and quench of 2 cells with the learned potential PET-MAD, 64 runs (162 atoms): 2,388 to 5,431 s each on 4 vCPUs (AMD EPYC, Intel Xeon).", "r²SCAN relaxation, 127 runs (162 atoms): 102 to 823 s each on 16 vCPUs (AMD EPYC, Intel Xeon).", "HSE06 single point, 4 runs (162 atoms): 502 to 1,070 s each on 16 vCPUs (AMD EPYC, Intel Xeon)."]}